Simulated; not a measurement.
{"formula": "Ca2NiPd3Ga4", "space_group": "P-4m2", "property": "magnetic moments under pressure", "method": {"name": "r²SCAN, from cells of slightly less and more volume with the shape and atoms relaxed, at 0 K", "program": "dft", "known_error": "In our tests of r²SCAN on three strongly magnetic metals, the net moment's fall with pressure was within 12% of the measured one in two of them, but three times too small in YFe₂, and in 29 crystals whose d ln m/d ln V was 1 or more, another meta-GGA found no magnetic order in half, and typically differed by a factor of two in the rest."}, "caution": "Some of these results are doubtful; see the notes after them.", "structure": {"cell": {"a": 4.141, "c": 10.623}, "sites": [["Ca", "2g", 0, 0.5, 0.2456], ["Ni", "1a", 0, 0, 0], ["Pd", "1b", 0.5, 0.5, 0], ["Pd", "2g", 0, 0.5, 0.6401], ["Ga", "1c", 0.5, 0.5, 0.5], ["Ga", "1d", 0, 0, 0.5], ["Ga", "2g", 0, 0.5, 0.8767]], "relaxed_in": "r²SCAN", "starting_structure": "a calculated one from the Alexandria database"}, "values": {"log_moment_slope_with_log_volume": null, "hydrostatic_bulk_modulus_GPa": 84.6}, "ground_state": {"method": "r²SCAN", "program": "dft", "energy_above_hull_meV_per_atom": 44, "magnetic_order": "ferromagnetic", "kind_of_order_is_decided_in_this_method": false}, "notes_on_the_results": {"notes": ["With 2% less and more volume (steps of 0.02 in ln V), and the shape and atoms relaxed, in the same magnetic order, the pressure changes by +1.72 and −1.66 GPa, which is a bulk modulus of 84.6 GPa. Each 1% of volume changes a by 0.69% and c by −0.37%.", "The moments are too weak for a slope, at 0.024 μB per atom. From the squeezed cell to the stretched one, the integral of the spin density's size is 0.015, 0.024 and 0.026 μB per atom.", "Its elastic constants give a hydrostatic bulk modulus of 79.2 GPa instead, so the modulus and any slopes are rough.", "The remaining notes are on the crystal's structure and ground state.", "The magnetic order is undecided, since the lowest states are too close to rank with confidence. DFT often gives a metal weak moments that the real one lacks, so this one's may not be real."]}, "run_times": {"this_property": ["r²SCAN relaxation in a fixed cell, 7 runs (10 atoms, 486 k-points, spin-polarised): from 39 s to 53 s (both of those: 3 steps) on 16 vCPUs (AMD EPYC), summing to 5.3 min."]}}